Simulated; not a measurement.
{"formula": "MgV6P4", "space_group": "P-6m2", "property": "relaxed structure and formation energy", "method": {"name": "r²SCAN", "program": "dft", "known_error": "On magnetic metals in our tests, it missed measured formation enthalpies by 0.08 eV per atom and volumes by 2% on average. Its competing phases and elements may have used any of our builds. Put on one zero, their energies agreed within 0.13 meV per atom in nine of ten, but about one magnetic run in fifty ended in another state."}, "notes": ["A learned potential took the relaxation's first steps, and DFT finished it. No distortion of lower symmetry was looked for, except any that an order of spins or orbitals brings, so the crystal may be unstable against one.", "The hull is built from a list of measured and predicted phases of these elements, in the same method. Most of those were relaxed by a learned potential and then loosely by DFT, which in a few left the potential's cell as it was.", "In our tests the cohesive energies of 22 transition metals missed by 0.4 eV per atom on average, and a compound carries its elements' errors in proportion.", "The states at the Fermi level are averaged over about 0.1 eV.", "A label such as V1 counts that element's sites, in the structure's order.", "Our list of phases has no other structure of this formula, so none was compared.", "r²SCAN can give a metal moments that are too large, or that the real one lacks, and can choose the wrong order."], "caution": "Some of these results are doubtful; see the notes after them.", "structure": {"cell": {"a": 7.312, "c": 3.262}, "sites": [["Mg", "1a", 0, 0, 0], ["V", "3j", 0.5298, 0.4702, 0], ["V", "3k", 0.2005, 0.7995, 0.5], ["P", "1c", "1/3", "2/3", 0], ["P", "3k", 0.8192, 0.1808, 0.5]], "relaxed_in": "r²SCAN", "before_relaxation": {"source": "a calculated one from the Open Quantum Materials Database", "space_group": "P-6m2", "cell": {"a": 7.274, "c": 3.256}, "sites": [["Mg", "1a", 0, 0, 0], ["V", "3j", 0.5319, 0.4681, 0], ["V", "3k", 0.2009, 0.7991, 0.5], ["P", "1c", "1/3", "2/3", 0], ["P", "3k", 0.8189, 0.1811, 0.5]]}}, "values": {"formation_energy_eV_per_atom": -0.797, "energy_above_hull_meV_per_atom": 93, "cohesive_energy_eV_per_atom": 4.73, "band_gap_eV": 0.0, "states_at_fermi_level_per_eV_per_atom": 0.45, "unenhanced_sommerfeld_coefficient_mJ_per_K2_per_mol_of_atoms": 1.06, "density_g_per_cm3": 4.99, "volume_Å3_per_atom": 13.73, "magnetic_order": "ferrimagnetic", "kind_of_order_is_decided_in_this_method": false, "net_moment_μB_per_formula_unit": 1.65, "dimensions_of_bonding": 3, "is_polar": false, "nearest_neighbours_Å": {"V–P": 2.34, "Mg–P": 2.81}, "neighbours": {"Mg": "6 P at 2.81 Å and 6 V at 3.02 Å [MgP₆ trigonal prism]", "V1": "5 P (4 at 2.46 and 1 at 2.49 Å) and 8 V (4 at 2.74, 2 at 3.00 and 2 at 3.26 Å)", "V2": "4 P (2 at 2.34 and 2 at 2.42 Å), 8 V (4 at 2.74, 2 at 2.91 and 2 at 3.26 Å) and 2 Mg at 3.02 Å", "P1": "9 V (6 at 2.34 and 3 at 2.49 Å)", "P2": "6 V (2 at 2.42 and 4 at 2.46 Å) and 2 Mg at 2.81 Å"}, "shortest_distances_of_other_pairs_Å": {"Mg–Mg": 3.26}, "lowest_mixture_of_other_formulas": [{"formula": "V12P7", "space_group": "P-6", "share_of_atoms": 0.576, "formation_energy_eV_per_atom": -0.916, "structure_is_from": "the Materials Project"}, {"formula": "V2P", "space_group": "Pnma", "share_of_atoms": 0.273, "formation_energy_eV_per_atom": -0.871, "structure_is_from": "the Materials Project"}, {"formula": "Mg3P2", "space_group": "Ia-3", "share_of_atoms": 0.151, "formation_energy_eV_per_atom": -0.824, "structure_is_from": "the Materials Project"}], "energy_above_that_mixture_meV_per_atom": 93}, "notes_on_the_results": {"notes": ["Through its 6 P, Mg shares faces with 2 Mg, edges with 12 V, and corners with 12 V. Through its 5 P, V1 shares edges with 2 Mg and 8 V, and corners with 4 Mg and 12 V (V–P–V 120 to 137°). Through its 4 P, V2 shares edges with 2 Mg and 6 V, and corners with 14 V (V–P–V 88 to 138°).", "The formation energy is relative to hcp Mg, bcc V and black P (measured enthalpies usually start from red P or else from white P, which lies higher).", "The magnetic order is undecided, since the lowest states are too close to rank with confidence."]}, "run_times": {"relaxation_and_ground_state": ["The learned potential PET-OMat, first guess at the structure, which DFT may not use (11 atoms): 10 s on 4 vCPUs (AMD EPYC).", "r²SCAN single point (11 atoms, 112 k-points, spin-polarised): 3.8 min on 4 vCPUs (Intel Xeon).", "r²SCAN single point, 2 runs (11 atoms, 432 k-points, spin-polarised, light settings): 44 s to 3.8 min each on 16 vCPUs.", "r²SCAN relaxation, 3 runs (spin-polarised): from 20 s (11 atoms, 300 k-points, 8 steps) to 59 s (22 atoms, 150 k-points, 7 steps) on 16 vCPUs, summing to 1.8 min.", "r²SCAN relaxation (11 atoms, 300 k-points, 7 steps): 26 s on 4 vCPUs (Intel Xeon).", "r²SCAN single point, 3 runs (11 atoms, 432 k-points, light settings): from 13 s to 28 s (spin-polarised) on 4 vCPUs (Intel Xeon), summing to 65 s.", "r²SCAN single point, 15 runs (spin-polarised): from 11 s (11 atoms, 432 k-points, light settings) to 2.0 min (22 atoms, 300 k-points) on 16 vCPUs, summing to 8.0 min.", "r²SCAN single point with band energies (11 atoms, 784 k-points, bands at 144 k-points, spin-polarised): 16 s on 16 vCPUs (AMD EPYC).", "Together these used 4.2 vCPU-hours."]}}